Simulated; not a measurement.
{"formula": "SrCaBiAmO6", "space_group": "P-1", "property": "orbital make-up of the electronic states", "method": {"name": "r²SCAN, with Löwdin's projections of the states", "program": "our DFT code", "known_error": "In our tests on 61 crystals, our DFT code and VASP agreed within 0.05 eV on a centre and 1 point on a share nine times in ten, but another choice of orbitals often changes a share by 10 to 60% of itself, and typically moves a centre by 0.1 eV, or by 0.3 for an early metal's d and 0.7 for a metal's p."}, "notes": ["Our DFT code projects the states on free atoms' orbitals, made orthogonal by Löwdin's method, and our own script averages over energy, so counts and shares are approximate.", "A shell's centre is the mean energy of the middle 80% of its filled states, over all its element's atoms, and its marks are the means around their 10% and 90% points. Its count includes its share of the bonds, so a formally empty shell has one too.", "What a shell has below the lowest energy that is counted, as in the 2s bands of N, O and F, is left out, so its count can be short.", "Energies are from the valence-band top, and states are counted down to −12 eV, or −17 for Bi 6s. A shell may have gaps between its marks, so its centre is a mean and needn't be a level. Weight in a distant band can pull a mark far out, and the centre too.", "In reality the 5f states of Am are much changed by spin–orbit coupling and by correlation, which are left out, so their figures are only a rough guide.", "The shares of the highest filled and the lowest empty state are means over any states that are degenerate with them. Those within 0.3 eV can differ, since a flatter band nearby can outweigh that state.", "The rest of the states lies in shells that aren't named, such as most elements' outer s, or in no orbital, as between the atoms. Most metals' empty p shells aren't projected on, so their neighbours' counts and shares take in part of that weight.", "The empty d shells of Sr and Ca are projected on for the shares, and not for the counts.", "The d shells of Sr, Ca and Am are wide enough to take in part of the neighbours' states, so their weight in the filled states can be too high.", "These states are calculated without spin–orbit coupling, which would split Bi 6p.", "The remaining notes are on the crystal's structure and ground state.", "Nearly all the compounds of Am from which the hull is built are copies of like elements' compounds, so a missing competing phase is likelier than usual.", "A partly filled 5f shell has several states in r²SCAN, and a calculation can end in one that is up to 0.1 eV per atom above the lowest, with another gap and another ranking of the magnetic orders. In our tests against measurement, r²SCAN bound trivalent americium too weakly, by about 0.8 eV for each Am atom, and tetravalent by 0.4. So it can make americium divalent where it really isn't.", "The ground state's moments on americium are the spins alone, without the orbital moments that spin–orbit coupling brings. In trivalent americium, the usual kind, the orbital moment cancels the spin, so americium may really have no moment.", "r²SCAN puts the filled 5f levels of americium too high and the empty ones too low, so the real gap may be much wider than r²SCAN's, as it was by 1.5 to 2 eV in our tests of three dioxides.", "r²SCAN can choose the wrong magnetic order, or give one to a crystal that really has none."], "caution": "The crystal's structure or ground state is in some doubt; see the notes after the results.", "structure": {"cell": {"a": 5.87, "b": 6.089, "c": 8.449, "alpha": 90, "beta": 89.96, "gamma": 89.92}, "sites": [["Sr", "2i", 0.0107, 0.5548, 0.7526], ["Ca", "2i", 0.4855, 0.0497, 0.7478], ["Bi", "1a", 0, 0, 0], ["Bi", "1h", 0.5, 0.5, 0.5], ["Am", "1b", 0, 0, 0.5], ["Am", "1e", 0.5, 0.5, 0], ["O", "2i", 0.1294, 0.0412, 0.2614], ["O", "2i", 0.2008, 0.3161, 0.9536], ["O", "2i", 0.1846, 0.2896, 0.5618], ["O", "2i", 0.3209, 0.7966, 0.9285], ["O", "2i", 0.2952, 0.8146, 0.5657], ["O", "2i", 0.3955, 0.5699, 0.2392]], "relaxed_in": "r²SCAN", "starting_structure": "a guess, made by putting other elements into another crystal's structure, with its cell estimated from like compounds, by learned potentials and a fit to DFT's volumes"}, "values": {"filled_shells": {"Bi 6s": {"electrons_per_atom": 1.7, "centre_eV": -8.4, "lower_mark_eV": -10.7, "upper_mark_eV": -0.4}, "Bi 6p": {"electrons_per_atom": 1.3, "centre_eV": -4.28, "lower_mark_eV": -4.8, "upper_mark_eV": -2.7}, "Am 6d": {"electrons_per_atom": 1.5, "centre_eV": -3.56, "lower_mark_eV": -4.6, "upper_mark_eV": -2.4}, "Am 5f": {"electrons_per_atom": 5.9, "centre_eV": -1.33, "lower_mark_eV": -3.0, "upper_mark_eV": -0.3}, "O 2p": {"electrons_per_atom": 4.9, "centre_eV": -2.66, "lower_mark_eV": -4.3, "upper_mark_eV": -1.3}}, "shares_within_0.3_eV_of_the_valence_band_top_percent": {"O 2p": 48, "Am 5f": 33, "Bi 6s": 11, "Am 6d": 1, "Ca 3d": 1, "Sr 4d": 1, "the rest": 5}, "shares_within_0.3_eV_of_the_conduction_band_bottom_percent": {"Am 5f": 59, "O 2p": 30, "Bi 6p": 3, "Bi 6s": 1, "Ca 3d": 1, "Sr 4d": 1, "the rest": 5}, "shares_of_the_highest_filled_state_percent": {"O 2p": 63, "Bi 6s": 18, "Am 5f": 9, "Ca 3d": 1, "Sr 4d": 1, "the rest": 9}, "shares_of_the_lowest_empty_state_percent": {"Am 5f": 64, "O 2p": 24, "Bi 6p": 5, "Sr 4d": 1, "Ca 3d": 1, "the rest": 5}}, "ground_state": {"method": "r²SCAN", "program": "our DFT code", "energy_above_hull_meV_per_atom": 40, "magnetic_order": "antiferromagnetic"}, "notes_on_the_results": {"notes": ["The remaining notes are on the crystal's structure and ground state.", "The ground state's band edges weren't searched for again with spin–orbit coupling, so its gap with that may be too wide."]}, "run_times": {"this_property": ["Our DFT code, r²SCAN single point with density of states, 2 runs (40 atoms, 36 k-points, 324-point k-mesh for the density of states, spin-polarised): 5.2 to 5.9 min each on 16 vCPUs (Intel Xeon).", "Of these, the runs added for the analysis of the shells (methods run: r²SCAN) used 83 vCPU-minutes.", "Of these, the runs added for the analysis of the band edges (methods run: r²SCAN) used 95 vCPU-minutes.", "A calculation may also rest on runs that weren't added for it."]}}